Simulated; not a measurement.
{"formula": "BaSr(SeO3)2", "space_group": "R-3", "property": "lattice thermal conductivity", "of": {"temperature_K": 300}, "method": {"name": "harmonic phonons by finite displacements in r²SCAN", "program": "Our DFT code for the forces and phonopy 4.13 for the interpolation, with our own scripts for the force constants and sums", "known_error": "In our tests of r²SCAN, 11 of 136 crystals with a measured structure had an imaginary mode, and in 7 crystals whose lowest mode was at 20i to 73i cm⁻¹, VASP's lay within 9 cm⁻¹ of it."}, "notes": ["Wavevectors q are in the reciprocal axes of the conventional cell.", "The remaining notes are on the crystal's structure and ground state.", "The gap in r²SCAN is typically 20 to 30% too narrow, by our tests."], "structure": {"cell": {"a": 5.862, "c": 18.12}, "sites": [["Ba", "3a", 0, 0, 0], ["Sr", "3b", 0, 0, 0.5], ["Se", "6c", 0, 0, 0.2084], ["O", "18f", 0.034, 0.2795, 0.2475]], "relaxed_in": "r²SCAN", "starting_structure": "a calculated one from the Alexandria database"}, "values": {"conductivity_W_per_m_K": null}, "ground_state": {"method": "r²SCAN", "program": "our DFT code", "energy_above_hull_meV_per_atom": 95, "magnetic_order": "none"}, "notes_on_the_results": {"notes": ["No conductivity was calculated, since the Boltzmann equation needs every phonon to be real.", "There are imaginary modes at 1 of the 4 wavevectors that were calculated. The lowest calculated mode is 20i cm⁻¹ at q = (0, 1/2, 1). It has 46% of its kinetic energy on Ba, 25% on Sr and 23% on O. So the crystal would probably distort at 0 K, unless zero-point motion prevents it. Heat can make such a structure stable, which harmonic phonons can't show."]}, "run_times": {"this_property": ["Our DFT code, r²SCAN single point, 51 runs: from 5 s (10 atoms, 4×4×4 k-mesh) to 29 s (20 atoms, 32 k-points) on 4 vCPUs (AMD EPYC), summing to 17 min.", "Our DFT code, r²SCAN DFPT permittivity and Born charges with their ground state (10 atoms, 4×4×4 k-mesh, further k-points of its own for the field's response): 11 s on 16 vCPUs (AMD EPYC).", "phonopy, phonon spectrum and thermal properties from given force constants (10 atoms): 4 s on 4 vCPUs (AMD EPYC).", "phonopy, phonon density of states from given force constants (10 atoms): 3 s on 4 vCPUs (AMD EPYC).", "Together these used 73 vCPU-minutes."]}}